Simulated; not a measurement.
{"formula": "Ba2CuMgFe2F14", "space_group": "C2/c", "property": "refractive index and optical absorption", "method": {"name": "r²SCAN+U by independent particles, moved to HSE06's gap, without excitons, local fields, phonons or spin–orbit coupling", "program": "dft", "known_error": "We have no test on magnets, and in our tests on 54 other crystals with direct gaps over 1.2 eV, it missed the refractive index measured below the gap by 3% on average."}, "notes": ["The onsets share the error of HSE06's gap. In our tests on 44 magnetic insulators of 3d metals, HSE06 missed the measured gap, mostly an edge of absorption, by 0.7 eV on average, and was usually too wide.", "Coordinates of k are in the reciprocal axes of the conventional cell.", "The remaining notes are on the crystal's structure and ground state.", "r²SCAN+U can choose the wrong magnetic order, or give one to a crystal that really has none."], "caution": "Some of these results are doubtful; see the notes after them.", "structure": {"cell": {"a": 13.946, "b": 5.197, "c": 14.492, "beta": 91.5}, "sites": [["Ba", "8f", 0.1862, 0.4267, 0.121], ["Cu", "4a", 0, 0, 0], ["Mg", "4e", 0, 0.9419, 0.25], ["Fe", "8f", 0.1173, 0.4821, 0.3728], ["F", "8f", 0.0058, 0.3839, 0.6634], ["F", "8f", 0.0488, 0.0669, 0.1213], ["F", "8f", 0.0768, 0.3069, 0.4845], ["F", "8f", 0.1078, 0.1913, 0.2888], ["F", "8f", 0.1374, 0.2167, 0.9534], ["F", "8f", 0.1682, 0.3041, 0.7749], ["F", "8f", 0.2473, 0.4011, 0.4072]], "relaxed_in": "r²SCAN+U (U = 2.5 eV on Fe)", "starting_structure": "a calculated one from the Materials Project"}, "values": {"refractive_index_at_long_wavelengths": 1.5, "electronic_permittivity": 2.26, "refractive_index_at_589_nm": 1.51, "refractive_index_at_589_nm_by_polarisation": {"at 25° from a": 1.51, "along b": 1.51, "at 27° from c": 1.52}, "birefringence_at_long_wavelengths": 0.012, "birefringence_at_589_nm": 0.013, "abbe_number": 84, "onset_of_direct_absorption_at_1_per_μm_eV": 6.49, "onset_above_band_gap_eV": 1.88, "onset_of_direct_absorption_at_10_per_μm_eV": 6.72, "direct_absorption_at_589_nm_per_μm": 0, "efficiency_of_an_ideal_solar_cell_0.5_μm_thick_by_direct_absorption_percent": 0.0}, "ground_state": {"method": "r²SCAN+U", "program": "dft", "energy_above_hull_meV_per_atom": 23, "magnetic_order": "ferrimagnetic", "kind_of_order_is_decided_in_this_method": false}, "notes_on_the_results": {"notes": ["Every transition is moved up by 3.39 eV, which makes the least direct gap 5.12 eV, as in HSE06. The band gap in HSE06 is 4.61 eV, and without a phonon or the flip of a spin nothing is absorbed between the two.", "The transition across r²SCAN+U's least direct gap, at the zone-boundary point k = (1, 0, 0), is forbidden or nearly so: its Kane energy 2|p|²/m is under 0.01 eV. No transition at that point up to 3.0 eV higher has a mean Kane energy of 1 eV.", "Direct absorption that is under 1 per μm, but can still matter in a thick piece, begins at the least direct gap of 5.12 eV.", "Some polarisation reaches 1 per μm at 5.15 eV, but from 5.20 to 6.48 eV none does, and only at 6.68 eV do they all. The first polarisation lies along b and the last at 46° from c, 90° apart. In between, the strongest absorption falls back to 0.00 per μm, at 5.37 eV.", "Up to 12 eV, the mean ε₂, smoothed by 0.1 eV, has peaks of 0.41 at 6.7 eV, 1.1 at 8.5 eV, 1.1 at 10.0 eV and 0.91 at 11.1 eV.", "The shift exceeds the gap that it corrects, so the strength of the absorption near the edge is uncertain. Where that absorption is strong, the index is uncertain too, even at long wavelengths. In a magnet one shift for all transitions is crude, and those within an ion's own shell, which colour many such crystals, are missing.", "A weaker band lies below the main absorption, and the onset at 1 per μm may be either's.", "The remaining notes are on the crystal's structure and ground state.", "The magnetic order is undecided, since the lowest states are too close to rank with confidence.", "The crystal has moments on Cu, which has no U, and in our tests on such compounds the gap in r²SCAN+U was typically a third of HSE06's."]}, "run_times": {"this_property": ["HSE06 single point with band energies (40 atoms, 15 k-points, bands at 5 k-points, spin-polarised): 73 s on 32 vCPUs (AMD EPYC).", "r²SCAN+U single point with independent-particle optics (40 atoms, 80 k-points, 40-point k-mesh for the optics, 343 bands, k·p interpolation between the k-points, spin-polarised): 2.7 min on 16 vCPUs (AMD EPYC).", "r²SCAN+U single point with independent-particle optics (40 atoms, 80 k-points, 1 k-point for the optics, 96 empty bands, spin-polarised): 2.0 min on 16 vCPUs (AMD EPYC).", "Together these used 1.9 vCPU-hours."]}}